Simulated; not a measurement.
{"formula": "Ca5MnO6", "space_group": "C2/m", "property": "relaxed structure and formation energy", "method": {"name": "r²SCAN+U (U = 1.7 eV on Mn)", "program": "dft", "known_error": "On oxides and halides with a U in our tests, it missed measured formation enthalpies by 0.03 eV per atom and volumes by 1% on average. Its competing phases and elements may have used any of our builds. Put on one zero, their energies agreed within 0.13 meV per atom in nine of ten, but about one magnetic run in fifty ended in another state."}, "notes": ["A learned potential took the relaxation's first steps, and DFT finished it. No distortion of lower symmetry was looked for, except any that an order of spins or orbitals brings, so the crystal may be unstable against one.", "The hull is built from a list of measured and predicted phases of these elements, in the same method. Most of those were relaxed by a learned potential and then loosely by DFT, which in a few left the potential's cell as it was.", "The energies of the metals with a U, and of O₂, F₂ and Cl₂, each have a shift that is fitted to measured formation enthalpies.", "A label such as Ca1 counts that element's sites, in the structure's order.", "The formation energy is relative to fcc Ca, Mn's fitted energy and O₂'s fitted energy.", "Our list of phases has no other structure of this formula, so none was compared.", "The relaxed crystal is itself among the listed phases, one from the Materials Project.", "Its gap is called direct or indirect in the zone of the magnetic cell, which is twice as large as the crystal's primitive cell and folds its bands.", "In our tests on oxides of divalent Mn or Ni, the gap in r²SCAN with a U was mostly too narrow, by up to 1.8 eV.", "r²SCAN+U can choose the wrong magnetic order, or give one to a crystal that really has none."], "structure": {"cell": {"a": 17.358, "b": 3.354, "c": 5.802, "beta": 109.39}, "sites": [["Ca", "2a", 0, 0, 0], ["Ca", "4i", 0.1647, 0, 0.8299], ["Ca", "4i", 0.335, 0, 0.6657], ["Mn", "2d", 0, 0.5, 0.5], ["O", "4i", 0.0793, 0, 0.4197], ["O", "4i", 0.2491, 0, 0.2521], ["O", "4i", 0.418, 0, 0.0893]], "relaxed_in": "r²SCAN+U (U = 1.7 eV on Mn)", "before_relaxation": {"source": "a calculated one from the Materials Project", "space_group": "C2/m", "cell": {"a": 17.511, "b": 3.382, "c": 5.851, "beta": 109.41}, "sites": [["Ca", "2a", 0, 0, 0], ["Ca", "4i", 0.1646, 0, 0.8296], ["Ca", "4i", 0.3347, 0, 0.6659], ["Mn", "2d", 0, 0.5, 0.5], ["O", "4i", 0.0797, 0, 0.4192], ["O", "4i", 0.2491, 0, 0.2521], ["O", "4i", 0.4179, 0, 0.0894]]}}, "values": {"formation_energy_eV_per_atom": -3.057, "energy_above_hull_meV_per_atom": 16, "band_gap_eV": 3.46, "gap_is_direct": true, "least_direct_gap_eV": 3.46, "density_g_per_cm3": 3.66, "volume_Å3_per_atom": 13.28, "magnetic_order": "antiferromagnetic", "kind_of_order_is_decided_in_this_method": true, "net_moment_μB_per_formula_unit": 0.0, "dimensions_of_bonding": 3, "is_polar": false, "nearest_neighbours_Å": {"Mn–O": 2.31, "Ca–O": 2.35}, "neighbours": {"Ca1, Ca2 and Ca3": "6 O at 2.35 to 2.40 Å [CaO₆ octahedron]", "Mn": "6 O (4 at 2.31 and 2 at 2.34 Å) [MnO₆ octahedron]", "O1": "2 Mn at 2.31 Å and 4 Ca (1 at 2.35, 1 at 2.37 and 2 at 2.40 Å)", "O2": "6 Ca (3 at 2.37 and 3 at 2.40 Å)", "O3": "1 Mn at 2.34 Å and 5 Ca (2 at 2.35, 2 at 2.37 and 1 at 2.40 Å)"}, "shortest_distances_of_other_pairs_Å": {"Ca–Mn": 3.31, "Ca–Ca": 3.32, "Mn–Mn": 3.35}, "lowest_mixture_of_other_formulas": [{"formula": "CaO", "space_group": "Fm-3m", "share_of_atoms": 0.833, "formation_energy_eV_per_atom": -3.293, "structure_is_from": "the Materials Project"}, {"formula": "MnO", "space_group": "Fm-3m", "share_of_atoms": 0.167, "formation_energy_eV_per_atom": -1.97, "structure_is_from": "the Materials Project"}], "energy_above_that_mixture_meV_per_atom": 16}, "notes_on_the_results": {"notes": ["Through its 6 O, Ca1 shares edges with 8 Ca and 4 Mn, and corners with 6 Ca (Ca–O–Ca 177 to 179°). Through its 6 O, Ca2 shares edges with 10 Ca and 2 Mn, and corners with 6 Ca (Ca–O–Ca 177 to 179°). Through its 6 O, Ca3 shares edges with 11 Ca and 1 Mn, and corners with 3 Ca (Ca–O–Ca 179°) and 3 Mn. Through its 6 O, Mn shares edges with 10 Ca and 2 Mn, and corners with 6 Ca.", "Occupations of the d shells' natural orbitals, out of 1 for each spin, with U = 1.7 eV on Mn: Mn, majority 1.00 × 5 and minority 0.09 × 2, 0.03 × 3."]}, "run_times": {"relaxation_and_ground_state": ["The learned potential PET-OMat, first guess at the structure, which DFT may not use (12 atoms): 8 s on 4 vCPUs (Intel Xeon).", "r²SCAN+U single point, 7 runs (spin-polarised): from 14 s (12 atoms, 60 k-points, light settings) to 18 s (24 atoms, 30 k-points, light settings) on 4 vCPUs (AMD EPYC), summing to 1.8 min.", "r²SCAN+U single point, 8 runs (spin-polarised): from 8 s (24 atoms, 40 k-points, light settings) to 30 s (24 atoms, 144 k-points) on 16 vCPUs (AMD EPYC), summing to 1.9 min.", "r²SCAN+U relaxation (12 atoms, 60 k-points, spin-polarised, 4 steps): 8 s on 16 vCPUs (AMD EPYC).", "r²SCAN+U single point with band energies, 2 runs (24 atoms, 144 k-points, spin-polarised): 29 s (bands at 21 k-points) and 54 s (bands at 104 k-points) on 16 vCPUs (AMD EPYC).", "Together these used 63 vCPU-minutes."]}}